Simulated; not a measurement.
{"formula": "Ba2SrTeO6", "space_group": "R-3", "property": "lattice thermal conductivity", "of": {"temperature_K": 300}, "method": {"name": "the phonons' Boltzmann equation with three-phonon, four-phonon and isotope scattering, and wave-like tunnelling between branches, on forces from r²SCAN", "program": "The DFT code, phono3py 4.13 and FourPhonon 1.3, with our own scripts for the force constants", "known_error": "In our test of r²SCAN near 300 K on 7 crystals with such strongly damped phonons, it was typically a factor of 1.4 from the measured value, and mostly too low."}, "notes": ["The crystal is taken as perfectly ordered, and any mixing of its elements on one kind of site, as in a solid solution, would usually lower the conductivity, and greatly if their masses differ widely.", "The conductivity is a mean over directions, for the perfect lattice as it is at 0 K, whether or not that survives to this temperature.", "The force constants were fitted to the forces in 142 randomly displaced supercells, with Born charges found by perturbation theory with r²SCAN.", "The strongest bonds set the cubic forces' share, which says little of a loosely held atom.", "The carriers' medians are weighted by the heat that each mode carries, and that of the free path needn't be the product of the other two. These medians follow whichever modes still carry the heat, so more scattering can raise them.", "Branches are counted from the lowest at each wavevector.", "The phonons' mesh has 1,215 wavevectors, and a listed mode's share of the heat is that of all its equivalent wavevectors together. The modes nearest Γ also stand for the longer waves that the mesh misses, so their shares, and those of the lowest frequencies, depend on the mesh. The four-phonon rates are sampled at random, so the lifetime and share of a mode that is scattered mostly that way can be far off.", "Tunnelling between branches is in the conductivity, and is left out of the shares of the heat and of the medians.", "The grains' walls are taken to scatter every phonon. The values by axis within one grain have the bulk crystal's tunnelling.", "Wavevectors q are in the reciprocal axes of the conventional cell.", "The values leave out spin–orbit coupling.", "The remaining notes are on the crystal's structure and ground state.", "The gap in r²SCAN is typically 20 to 30% too narrow, by our tests."], "caution": "Some of these results are doubtful; see the notes after them.", "values": {"conductivity_W_per_m_K": 0.87, "conductivity_by_axis_W_per_m_K": {"a": 0.86, "b": 0.86, "c": 0.89}, "isotopically_pure_conductivity_W_per_m_K": 0.87, "conductivity_in_100_nm_grains_W_per_m_K": 0.86, "conductivity_by_axis_within_one_100_nm_grain_W_per_m_K": {"a": 0.84, "b": 0.84, "c": 0.88}, "frequency_below_which_heat_is_carried_in_100_nm_grains_cm-1": {"50%": 133, "90%": 418}, "percent_of_heat_by_the_lowest_three_branches_in_100_nm_grains": 25, "lattice_thermal_diffusivity_mm2_per_s": 0.41, "isochoric_heat_capacity_MJ_per_m3_K": 2.12, "heat_carriers": {"median_free_path_nm": 1.4, "median_speed_km_per_s": 1.8, "median_lifetime_ps": 0.89, "percent_of_heat_capacity_that_carries_half_the_heat": 8.2}, "frequency_below_which_heat_is_carried_cm-1": {"50%": 132, "90%": 418}, "percent_of_heat_by_frequency_cm-1": {"0 to 50": 15, "50 to 100": 21, "100 to 150": 26, "150 to 200": 14, "200 to 250": 6, "250 to 300": 2, "300 to 350": 0, "350 to 400": 3, "400 to 450": 9, "over 450": 4}, "percent_of_heat_by_branch": {"1": 7, "2": 13, "3": 5, "4": 3, "5": 3, "6": 2, "7 to 30": 65}, "modes_that_carry_the_most_heat": [{"branch": 2, "at": "q = (1/9, 0, 0)", "equivalent_wavevectors": 6, "frequency_cm-1": 20, "speed_km_per_s": 3.0, "lifetime_ps": 4.0, "percent_of_heat": 1.7}, {"branch": 3, "at": "q = (0, 0, 1/5)", "equivalent_wavevectors": 2, "frequency_cm-1": 23, "speed_km_per_s": 5.1, "lifetime_ps": 3.0, "percent_of_heat": 0.7}, {"branch": 2, "at": "q = (0, 1/9, 2/5)", "equivalent_wavevectors": 6, "frequency_cm-1": 30, "speed_km_per_s": 2.6, "lifetime_ps": 2.8, "percent_of_heat": 0.6}, {"branch": 3, "at": "q = (1/9, 0, 1/5)", "equivalent_wavevectors": 6, "frequency_cm-1": 38, "speed_km_per_s": 4.4, "lifetime_ps": 0.65, "percent_of_heat": 0.5}, {"branch": 3, "at": "q = (0, 0, 2/5)", "equivalent_wavevectors": 2, "frequency_cm-1": 46, "speed_km_per_s": 4.8, "lifetime_ps": 2.2, "percent_of_heat": 0.5}, {"branch": 2, "at": "q = (1/9, 0, 1/5)", "equivalent_wavevectors": 6, "frequency_cm-1": 22, "speed_km_per_s": 2.6, "lifetime_ps": 1.7, "percent_of_heat": 0.4}, {"branch": 2, "at": "q = (1/9, 0, 2/5)", "equivalent_wavevectors": 6, "frequency_cm-1": 33, "speed_km_per_s": 3.0, "lifetime_ps": 1.7, "percent_of_heat": 0.4}, {"branch": 2, "at": "q = (0, 1/9, 3/5)", "equivalent_wavevectors": 6, "frequency_cm-1": 41, "speed_km_per_s": 2.5, "lifetime_ps": 2.5, "percent_of_heat": 0.4}], "heat_capacity_weighted_anharmonic_linewidth_percent_of_frequency": 6.9, "that_linewidth_without_four_phonon_scattering_percent": 3.3, "cubic_forces_at_classical_thermal_displacements_percent_of_harmonic": 14, "four_phonon_percent_of_heat_carrying_phonons_scattering": 34, "tunnelling_percent_of_conductivity": 34}, "structure": {"cell": {"a": 6.113, "c": 14.745}, "sites": [["Ba", "6c", 0, 0, 0.2516], ["Sr", "3a", 0, 0, 0], ["Te", "3b", 0, 0, 0.5], ["O", "18f", 0.0399, 0.4721, 0.2422]], "relaxed_in": "r²SCAN", "starting_structure": "a calculated one from the Materials Project"}, "ground_state": {"method": "r²SCAN", "program": "dft", "energy_above_hull_meV_per_atom": 0, "magnetic_order": "none"}, "notes_on_the_results": {"notes": ["The conductivity would be 57% higher without four-phonon scattering, and 1% lower in the relaxation-time approximation.", "Tunnelling isn't calculated again for the mean values without four-phonon scattering, with one isotope of each element and in grains, but is held at 0.30 W/(m K).", "By the fitted force constants, the lowest optical mode at Γ is 36 cm⁻¹, with 91% of its kinetic energy on O; and the lowest mode of the waves that double the cell, at q = (1/2, 0, 1/2), is 52 cm⁻¹, moving the atoms mostly perpendicular to c, with 55% of its kinetic energy on Ba, 34% on O and 11% on Sr. Under 40 cm⁻¹ the fit can be off by tens of cm⁻¹, and can hide a weak instability.", "At 300 K its phonons are strongly damped. Heat then also shifts their frequencies, which is left out, and can change the value by a third or more.", "A separate calculation of its harmonic spectrum, by frozen waves, found no imaginary mode at its own wavevectors."]}, "run_times": {"this_property": ["Drawing of randomly displaced supercells: 2 s on 4 vCPUs (AMD EPYC).", "r²SCAN single point, 124 runs: from 7 s (30 atoms, 4 k-points) to 37 s (40 atoms, 2×2×2 k-mesh) on 4 vCPUs (AMD EPYC), summing to 31 min.", "r²SCAN single point, 22 runs (50 atoms): from 6 s to 14 s (both of those: 2×2×2 k-mesh) on 16 vCPUs (AMD EPYC), summing to 3.8 min.", "r²SCAN DFPT permittivity and Born charges with their ground state (10 atoms, 4×4×4 k-mesh, further k-points of its own for the field's response): 9 s on 16 vCPUs (AMD EPYC).", "phono3py and FourPhonon, phonon Boltzmann transport with three-phonon scattering and randomly sampled four-phonon processes, after a fit of force constants to given forces (10 atoms, 1,215 three-phonon q-points): 3.9 min on 16 vCPUs (AMD EPYC).", "Together these used 4.2 vCPU-hours."]}}